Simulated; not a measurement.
{"material": "amorphous SiO₂/largely crystalline HfO₂ with an oxide layer of 50% Pb and 50% Ti", "family": "dipole layers between amorphous silica and largely crystalline hafnia", "design": {"dopant": "Ti", "codopant": "Pb", "share": 50}, "added_cations_1e14_per_cm2": {"Pb": 3.63, "Ti": 3.63}, "method": "Learned potentials made this structure. NEP89 quenched the two films, and PET-MAD relaxed them, and then, with every mass set to 25 u, melted the middle of the stack at 5000 K, held it at 3200 K for 4.5 ps, cooled it to 1400 K in 9 ps and then to 100 K, and relaxed it. r²SCAN at 500 eV (PAW, Γ point, dipole correction) then relaxed it for up to 12 steps, towards 0.12 eV/Å. Atoms tagged 0 stayed where the potentials put them, and those tagged 2 moved as one body. The undoped stacks' and crystalline oxides' values were calculated beforehand in the DFT code, with the same PAW files. A threshold shift is the vacuum step of a blank, which is the same stack with a layer of HfO₂, less this stack's.", "check_against_measurements": "This method missed its check: for six elements, differences between mean shifts were 0.32 V off, where 0.25 was allowed and predicting no change gives 0.44. That supports a large change's direction, and not its size. The other quantities are unchecked. No measured shift was compared for Pb. Measured with Ti alone, in other stacks: about +0.25 V for 1 nm of its oxide (Maeng et al., Applied Physics Letters 96, 082905, 2010).", "limits": "There is no silicon channel, gate metal or fixed charge, and the layer was put at the interface by hand. The potentials have no explicit long-range electrostatics. PET-MAD's energies favour large dipoles more than r²SCAN's do, so it probably exaggerates differences between layers. The slab's free faces can set its gap. The melt's height is fixed by an assumed volume for each oxide, which the added thickness mostly repeats.", "note": "This is one small glass. Its step scatters from glass to glass by 0.6 to 1.2 V, depending on the layer, so only the mean of many is a prediction. A state's shares are as the DFT code divides it among the atoms, and another division would give other shares.", "zero_of_the_shifts": "The blank only adds HfO₂ to HfO₂, which should shift nothing, yet its vacuum step lies 0.26 ± 0.05 V from that of the stack with no layer, for an unknown cause. So the zero of these shifts is unsure by about that much, and those from the blank were mostly more negative than the measured ones.", "threshold_shift_of_all_cells_V": {"mean": -0.456, "standard_error": 0.061, "cells": 127, "mean_from_the_stack_with_no_layer": -0.196}, "r2SCAN": {"vacuum_step_hafnia_less_silica_eV": -1.652, "slab_gap_eV": 2.872, "highest_filled_state_shares": {"Si": 0.03, "O": 0.76, "Hf": 0.0, "Pb": 0.2, "Ti": 0.0}, "lowest_empty_state_shares": {"Si": 0.0, "O": 0.23, "Hf": 0.03, "Pb": 0.01, "Ti": 0.72}, "threshold_shift_V": -0.189, "largest_force_left_eV_per_angstrom": 0.043, "dopants": {"Pb": {"effective_coordination_number": 3.24, "oxygen_bond_angstrom": 2.332, "share_of_its_oxygens_on_Si": 0.43, "share_of_its_oxygens_on_Hf": 0.43}, "Ti": {"effective_coordination_number": 4.35, "oxygen_bond_angstrom": 1.872, "share_of_its_oxygens_on_Si": 0.41, "share_of_its_oxygens_on_Hf": 0.47}}, "Si_O_Si_bridges": 43, "oxygens_on_one_Si": 10, "O_O_bonds": 0}, "structure_from_the_learned_potentials": {"cell_angstrom": [10.5, 10.5, 29.0], "elements": "Si O O O O Si Si O O O Si O Si O O Si Si O Si Si O O O O O O O Si O O Si O O O O O O O Si O Si Si O O Si O Si O O O O Si O O O O Si O O O Si O O Si O O Si O O Si Si Si O O O O Hf O O Hf Hf O O O O O Hf O O O O O Hf O O O Hf O O O O O O Hf O O Hf Hf Hf O O O O O Hf O O Hf Hf Hf O O Hf O O Hf O O O O Hf Hf O O Hf O Hf O Hf Hf O Hf Hf O Pb O O O Pb Ti Pb Ti O O O O O Ti O Ti O O Pb O", "tags": "11111010010010001101010101001101001111001001101010010010000111100101101111211121121112111212112221221111212212122111111222222121212211222212222211111111111111111111", "positions_angstrom": [[7.424, 2.534, 12.434], [6.344, 7.37, 11.79], [1.998, 8.584, 10.995], [8.563, 1.349, 12.781], [0.262, 3.292, 16.439], [1.683, 9.349, 5.802], [9.127, 6.958, 9.456], [3.358, 4.165, 8.398], [4.925, 0.256, 5.56], [8.208, 8.189, 9.932], [9.61, 0.079, 5.986], [5.833, 0.377, 8.026], [2.033, 1.78, 12.962], [0.012, 7.313, 8.678], [5.95, 8.423, 5.23], [5.747, 9.278, 8.296], [8.716, 2.274, 9.833], [1.762, 2.814, 11.734], [7.364, 8.308, 6.074], [4.327, 2.247, 14.864], [2.105, 6.207, 7.646], [10.369, 4.357, 12.133], [8.967, 1.576, 5.808], [10.221, 2.838, 9.968], [4.511, 8.769, 7.351], [5.745, 9.02, 9.888], [7.072, 8.589, 7.658], [4.584, 9.181, 5.757], [7.584, 9.563, 11.983], [2.082, 0.338, 12.237], [1.116, 0.447, 8.107], [3.548, 2.216, 13.42], [8.209, 4.13, 6.499], [3.106, 8.949, 5.079], [5.63, 5.614, 13.479], [1.13, 1.806, 14.293], [7.845, 3.124, 10.927], [5.599, 1.226, 14.986], [8.014, 2.541, 6.73], [8.266, 6.064, 8.399], [5.299, 7.111, 13.021], [0.682, 6.831, 7.274], [0.907, 7.991, 6.196], [10.238, 9.863, 11.861], [6.952, 8.538, 10.872], [1.533, 2.036, 8.092], [8.805, 0.115, 11.739], [8.243, 2.182, 8.302], [1.456, 4.77, 9.9], [2.145, 10.183, 7.114], [6.48, 2.259, 6.323], [1.233, 9.978, 11.166], [10.131, 0.107, 7.544], [10.202, 5.732, 6.618], [5.96, 1.962, 12.224], [7.892, 6.78, 5.905], [8.597, 5.654, 6.849], [3.987, 2.076, 7.132], [8.492, 9.428, 5.667], [9.535, 6.299, 10.842], [0.705, 3.722, 10.89], [3.295, 6.49, 10.086], [7.518, 3.569, 13.717], [5.31, 1.259, 6.764], [0.48, 10.253, 5.108], [3.63, 1.98, 9.718], [3.064, 2.584, 8.33], [1.118, 0.028, 9.664], [6.826, 6.42, 15.734], [2.675, 5.5, 8.965], [2.599, 7.173, 11.436], [10.289, 5.975, 12.241], [1.934, 5.396, 18.129], [5.423, 5.352, 18.318], [1.964, 9.244, 22.107], [2.066, 2.824, 18.167], [7.321, 9.295, 18.518], [5.392, 2.886, 18.255], [8.962, 9.244, 22.106], [3.659, 9.302, 18.546], [1.895, 6.741, 19.756], [3.714, 8.918, 23.92], [3.655, 5.339, 20.221], [5.594, 8.147, 14.251], [0.175, 0.136, 20.192], [1.959, 1.272, 21.906], [0.155, 4.008, 18.428], [1.906, 8.123, 17.998], [0.255, 7.944, 19.923], [5.463, 3.992, 22.106], [8.884, 2.831, 18.208], [8.964, 3.996, 22.109], [5.501, 6.712, 19.786], [3.821, 0.095, 20.242], [3.712, 1.225, 23.86], [0.212, 6.477, 23.87], [3.714, 10.357, 22.389], [9.032, 8.192, 18.118], [7.213, 6.476, 23.865], [1.964, 3.996, 22.104], [5.516, 8.04, 18.142], [7.145, 0.102, 20.199], [5.412, 0.195, 18.19], [5.46, 1.528, 19.818], [0.215, 3.666, 23.919], [7.259, 7.869, 19.962], [5.462, 7.772, 23.496], [0.212, 10.359, 22.39], [7.178, 4.104, 18.481], [7.211, 3.666, 23.921], [0.209, 2.643, 19.938], [0.212, 8.92, 23.919], [8.96, 1.272, 21.909], [3.704, 2.667, 20.12], [3.747, 4.054, 18.632], [4.001, 6.512, 16.13], [0.278, 5.374, 20.206], [8.907, 1.526, 19.804], [9.033, 6.761, 19.734], [8.962, 7.772, 23.496], [8.964, 6.523, 21.912], [3.714, 6.476, 23.868], [5.462, 2.52, 23.495], [5.46, 1.271, 21.909], [0.212, 1.226, 23.862], [1.984, 1.53, 19.828], [7.211, 8.917, 23.92], [3.299, 1.68, 15.995], [5.46, 6.519, 21.912], [9.03, 5.347, 18.301], [8.963, 2.521, 23.495], [1.962, 7.773, 23.5], [4.843, 3.738, 15.177], [7.208, 5.378, 20.21], [0.213, 5.111, 22.397], [5.464, 9.242, 22.104], [3.714, 5.11, 22.394], [7.213, 1.225, 23.866], [0.184, 9.545, 18.442], [7.213, 5.108, 22.394], [1.961, 6.523, 21.915], [1.963, 2.521, 23.492], [7.214, 10.359, 22.392], [3.712, 3.667, 23.92], [8.712, 2.246, 15.827], [3.674, 7.844, 19.928], [7.3, 3.936, 16.408], [7.183, 2.662, 20.025], [1.846, 6.717, 16.185], [6.43, 4.622, 14.87], [4.524, 3.285, 11.22], [5.4, 7.535, 16.15], [0.434, 0.361, 16.639], [8.872, 0.166, 18.312], [9.549, 6.54, 13.523], [6.826, 9.421, 16.405], [4.073, 9.278, 16.398], [1.385, 1.785, 16.175], [3.779, 7.314, 12.516], [5.382, 10.495, 16.308], [2.078, 0.078, 18.463], [8.669, 0.708, 10.254], [8.18, 8.005, 14.478], [1.377, 6.422, 12.18]]}, "structure_after_r2SCAN": {"cell_angstrom": [10.5, 10.5, 29.0], "elements": "Si O O O O Si Si O O O Si O Si O O Si Si O Si Si O O O O O O O Si O O Si O O O O O O O Si O Si Si O O Si O Si O O O O Si O O O O Si O O O Si O O Si O O Si O O Si Si Si O O O O Hf O O Hf Hf O O O O O Hf O O O O O Hf O O O Hf O O O O O O Hf O O Hf Hf Hf O O O O O Hf O O Hf Hf Hf O O Hf O O Hf O O O O Hf Hf O O Hf O Hf O Hf Hf O Hf Hf O Pb O O O Pb Ti Pb Ti O O O O O Ti O Ti O O Pb O", "tags": "11111010010010001101010101001101001111001001101010010010000111100101101111211121121112111212112221221111212212122111111222222121212211222212222211111111111111111111", "positions_angstrom": [[7.499, 2.442, 12.328], [6.377, 7.227, 11.654], [2.014, 8.495, 11.008], [8.629, 1.259, 12.701], [0.446, 3.139, 16.233], [1.683, 9.349, 5.802], [9.142, 6.936, 9.462], [3.358, 4.165, 8.398], [4.925, 0.256, 5.56], [8.232, 8.18, 9.909], [9.61, 0.079, 5.986], [5.833, 0.377, 8.026], [2.154, 1.723, 12.844], [0.012, 7.313, 8.678], [5.95, 8.423, 5.23], [5.747, 9.278, 8.296], [8.78, 2.185, 9.799], [1.879, 2.814, 11.675], [7.364, 8.308, 6.074], [4.494, 2.031, 14.695], [2.105, 6.207, 7.646], [10.383, 4.248, 12.045], [8.967, 1.576, 5.808], [10.308, 2.673, 9.956], [4.511, 8.769, 7.351], [5.745, 9.008, 9.885], [7.072, 8.589, 7.658], [4.584, 9.181, 5.757], [7.583, 9.481, 11.965], [2.115, 0.28, 12.139], [1.116, 0.447, 8.107], [3.695, 2.082, 13.266], [8.209, 4.13, 6.499], [3.106, 8.949, 5.079], [5.676, 5.417, 13.333], [1.266, 1.741, 14.175], [7.936, 3.079, 10.865], [5.774, 1.018, 14.776], [8.014, 2.541, 6.73], [8.266, 6.064, 8.399], [5.372, 6.925, 12.904], [0.682, 6.831, 7.274], [0.907, 7.991, 6.196], [10.252, 9.752, 11.807], [6.954, 8.477, 10.833], [1.533, 2.036, 8.092], [8.821, 0.005, 11.674], [8.243, 2.182, 8.302], [1.428, 4.747, 9.844], [2.145, 10.183, 7.114], [6.48, 2.259, 6.323], [1.248, 9.89, 11.123], [10.131, 0.107, 7.544], [10.202, 5.732, 6.618], [6.05, 1.855, 12.087], [7.892, 6.78, 5.905], [8.597, 5.654, 6.849], [3.987, 2.076, 7.132], [8.492, 9.428, 5.667], [9.553, 6.29, 10.859], [0.761, 3.638, 10.828], [3.326, 6.444, 10.087], [7.623, 3.475, 13.587], [5.31, 1.259, 6.764], [0.48, 10.253, 5.108], [3.639, 1.952, 9.696], [3.064, 2.584, 8.33], [1.139, -0.047, 9.634], [6.96, 6.21, 15.569], [2.675, 5.5, 8.965], [2.631, 7.092, 11.444], [10.336, 5.856, 12.212], [2.11, 5.069, 17.889], [5.572, 5.052, 18.063], [2.123, 8.913, 21.841], [2.224, 2.487, 17.898], [7.476, 8.996, 18.267], [5.562, 2.575, 18.011], [9.121, 8.913, 21.84], [3.803, 8.99, 18.289], [2.055, 6.429, 19.494], [3.873, 8.587, 23.654], [3.822, 5.014, 19.964], [5.729, 7.957, 14.114], [0.332, -0.188, 19.933], [2.119, 0.94, 21.64], [0.295, 3.723, 18.214], [2.053, 7.8, 17.724], [0.412, 7.635, 19.656], [5.622, 3.661, 21.84], [9.048, 2.536, 17.974], [9.123, 3.665, 21.843], [5.651, 6.398, 19.531], [3.979, -0.227, 19.982], [3.872, 0.894, 23.594], [0.371, 6.146, 23.604], [3.874, 10.026, 22.123], [9.181, 7.885, 17.851], [7.372, 6.145, 23.599], [2.123, 3.665, 21.838], [5.657, 7.754, 17.913], [7.295, -0.219, 19.939], [5.543, -0.096, 17.935], [5.616, 1.214, 19.562], [0.375, 3.335, 23.653], [7.41, 7.555, 19.7], [5.622, 7.441, 23.23], [0.371, 10.028, 22.124], [7.332, 3.789, 18.256], [7.371, 3.335, 23.655], [0.381, 2.32, 19.693], [0.371, 8.589, 23.653], [9.12, 0.941, 21.643], [3.855, 2.35, 19.853], [3.913, 3.741, 18.373], [4.116, 6.239, 15.9], [0.438, 5.066, 19.954], [9.07, 1.214, 19.545], [9.183, 6.465, 19.475], [9.121, 7.441, 23.23], [9.123, 6.192, 21.646], [3.874, 6.145, 23.602], [5.622, 2.189, 23.229], [5.62, 0.94, 21.643], [0.372, 0.895, 23.596], [2.143, 1.204, 19.571], [7.37, 8.586, 23.654], [3.483, 1.376, 15.792], [5.62, 6.188, 21.646], [9.185, 5.055, 18.06], [9.122, 2.19, 23.229], [2.121, 7.442, 23.233], [4.96, 3.518, 15.094], [7.362, 5.064, 19.957], [0.372, 4.78, 22.13], [5.623, 8.911, 21.838], [3.873, 4.779, 22.128], [7.373, 0.894, 23.6], [0.334, 9.239, 18.186], [7.373, 4.777, 22.128], [2.121, 6.192, 21.649], [2.122, 2.19, 23.226], [7.373, 10.028, 22.126], [3.872, 3.336, 23.653], [8.956, 2.1, 15.516], [3.82, 7.524, 19.67], [7.457, 3.7, 16.207], [7.344, 2.336, 19.787], [1.942, 6.351, 15.921], [6.528, 4.46, 14.755], [4.654, 3.241, 11.117], [5.489, 7.286, 15.957], [0.572, 0.201, 16.447], [9.028, -0.147, 18.062], [9.649, 6.332, 13.556], [6.976, 9.182, 16.188], [4.21, 9.002, 16.16], [1.574, 1.597, 16.044], [3.828, 7.193, 12.505], [5.516, 10.237, 16.057], [2.227, -0.251, 18.216], [8.674, 0.614, 10.197], [8.298, 7.863, 14.381], [1.426, 6.3, 12.167]]}, "run_times": ["melt and quench of 2 cells with the learned potential PET-MAD, 64 runs (164 atoms): 3,334 to 6,077 s each on 4 vCPUs (AMD EPYC).", "r²SCAN relaxation, 127 runs (164 atoms): 115 to 1,108 s each on 16 vCPUs (AMD EPYC, Intel Xeon).", "HSE06 single point, 4 runs (164 atoms): 477 to 693 s each on 16 vCPUs (AMD EPYC)."]}